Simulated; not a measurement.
{"formula": "BaPtSnSi2", "space_group": "I4mm", "property": "Bader charges", "method": {"name": "r²SCAN, with Bader's analysis of the density", "program": "our DFT code", "known_error": "In our tests on over 100 crystals, our DFT code's and VASP's mean charges of an element differed by 0.01 e in the median, and by about 0.3 e at most, in perchlorates, where our DFT code's match a calculation with all the electrons."}, "notes": ["A Bader charge is not an oxidation state: in a salt it's usually smaller, and in an alloy it also counts how the atoms share the space.", "Our own script averages the atoms' charges, and gives any maximum of the density on a bond between two like atoms of a non-metal or metalloid to those atoms.", "Electrons between the atoms, as in an electride, count as an atom's unless the density has a maximum there.", "The values leave out spin–orbit coupling."], "structure": {"cell": {"a": 4.598, "c": 10.534}, "sites": [["Ba", "2a", 0, 0, 0], ["Pt", "2a", 0, 0, 0.3395], ["Sn", "2a", 0, 0, 0.6042], ["Si", "4b", 0, 0.5, 0.2541]], "relaxed_in": "r²SCAN", "starting_structure": "a calculated one from the Open Quantum Materials Database"}, "values": {"mean_charges_e": {"Ba": 1.25, "Pt": -1.47, "Sn": -0.09, "Si": 0.15}, "mean_basin_volumes_Å3": {"Ba": 24.6, "Pt": 25.9, "Sn": 24.6, "Si": 18.1}}, "ground_state": {"method": "r²SCAN", "program": "our DFT code", "energy_above_hull_meV_per_atom": 95, "magnetic_order": "none"}, "run_times": {"this_property": ["Our DFT code, r²SCAN single point with Bader charges (5 atoms, 864 k-points): 16 s on 4 vCPUs (AMD EPYC)."]}}